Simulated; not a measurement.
{"formula": "SrNiGe", "space_group": "C2/m", "property": "orbital make-up of the electronic states", "method": {"name": "r²SCAN, with Löwdin's projections of the states", "program": "our DFT code", "known_error": "In our tests on 61 crystals, our DFT code and VASP agreed within 0.05 eV on a centre and 1 point on a share nine times in ten, but another choice of orbitals often changes a share by 10 to 60% of itself, and typically moves a centre by 0.1 eV, or by 0.3 for an early metal's d and 0.7 for a metal's p."}, "notes": ["Our DFT code projects the states on free atoms' orbitals, made orthogonal by Löwdin's method, and our own script averages over energy, so counts and shares are approximate.", "A shell's centre is the mean energy of the middle 80% of its filled states, over all its element's atoms, and its marks are the means around their 10% and 90% points. Its count includes its share of the bonds, so a formally empty shell has one too.", "Energies are from the Fermi level, and states are counted down to −12 eV, or −17 for Ge 4s and Ge 4p. A shell may have gaps between its marks, so its centre is a mean and needn't be a level. Weight in a distant band can pull a mark far out, and the centre too.", "Densities of states are of both spins, and are converged to about 5%, except beside narrow peaks and in dips. Those at the Fermi level are averaged over about 0.1 eV, so beside a steep edge they take in its tail.", "The rest of the states lies in shells that aren't named, such as most elements' outer s, or in no orbital, as between the atoms. Most metals' empty p shells aren't projected on, so their neighbours' counts and shares take in part of that weight.", "The empty d shell of Sr is projected on for the shares, and not for the counts.", "The d shell of Sr is wide enough to take in part of the neighbours' states, so its weight at the Fermi level can be too high."], "structure": {"cell": {"a": 11.815, "b": 4.148, "c": 5.706, "beta": 104.07}, "sites": [["Sr", "4i", 0.1063, 0, 0.3071], ["Ni", "4i", 0.206, 0, 0.8781], ["Ge", "4i", 0.3773, 0, 0.1896]], "relaxed_in": "r²SCAN", "starting_structure": "a calculated one from the Alexandria database"}, "values": {"filled_shells": {"Ni 3d": {"electrons_per_atom": 9.0, "centre_eV": -2.03, "lower_mark_eV": -3.3, "upper_mark_eV": -1.0}, "Ge 4s": {"electrons_per_atom": 1.6, "centre_eV": -8.72, "lower_mark_eV": -9.8, "upper_mark_eV": -4.9}, "Ge 4p": {"electrons_per_atom": 3.6, "centre_eV": -2.59, "lower_mark_eV": -4.3, "upper_mark_eV": -0.6}}, "states_at_the_fermi_level_per_eV_per_atom": 0.54, "mean_states_per_eV_per_atom_in_ranges_from_the_fermi_level": {"−1.5 to 0 eV": 0.73, "−0.3 to 0 eV": 0.41, "0 to 0.3 eV": 0.54, "0 to 1.5 eV": 0.49}, "shares_at_the_fermi_level_percent": {"Ni 3d": 35, "Ge 4p": 33, "Sr 4d": 21, "Ge 4s": 2, "the rest": 9}, "states_at_the_fermi_level_per_eV_per_atom_of_its_element": {"Sr 4d": 0.34, "Ni 3d": 0.58, "Ge 4s": 0.029, "Ge 4p": 0.53}}, "ground_state": {"method": "r²SCAN", "program": "our DFT code", "energy_above_hull_meV_per_atom": 5, "magnetic_order": "none"}, "notes_on_the_results": {"notes": ["Within 1.5 eV of the Fermi level the density of states, per eV and atom and averaged over about 0.1 eV, is highest (1.85) at the lower end of that range. Within 1.5 eV of the Fermi level it is lowest (0.28) at +0.95 eV.", "The remaining notes are on the crystal's structure and ground state.", "The crystal lies 5 meV per atom above another structure of this formula, one built by analogy with a form of SrPtGe, in space group P2_13."]}, "run_times": {"this_property": ["Our DFT code, r²SCAN single point with density of states, 2 runs (6 atoms, 567 k-points, 3,468-point k-mesh for the density of states): 37 s each on 16 vCPUs (AMD EPYC).", "Of these, the runs added for the analysis of the shells (methods run: r²SCAN) used 9.9 vCPU-minutes.", "Of these, the runs added for the analysis of the Fermi level (methods run: r²SCAN) used 9.9 vCPU-minutes.", "A calculation may also rest on runs that weren't added for it."]}}